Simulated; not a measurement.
{"formula": "SrMg2RuGa", "space_group": "P4/mmm", "property": "Mössbauer parameters", "of": {"nucleus": "99Ru"}, "method": {"name": "r²SCAN", "program": "dft", "known_error": "In our tests its isomer shifts missed 11 measured ones by 0.06 mm/s on average, of a range of 1.9."}, "notes": ["The parameters are for atoms at rest. Velocities are for the γ ray of 89.4 keV. The coupling is eQVzz, for the excited level's tabulated quadrupole moment Q of +231 mb (Stone, IAEA, INDC(NDS)-0833, 2021).", "The isomer shift is against Ru metal, from the density at the nucleus by a straight line that is fitted to the measured shifts of 11 sites. Four of those are complex ions, which we calculated in salts of our own choice. We haven't compared this nucleus's calculated couplings with measured ones."], "structure": {"cell": {"a": 4.992, "c": 4.849}, "sites": [["Sr", "1a", 0, 0, 0], ["Mg", "2e", 0, 0.5, 0.5], ["Ru", "1d", 0.5, 0.5, 0.5], ["Ga", "1c", 0.5, 0.5, 0]], "relaxed_in": "r²SCAN", "starting_structure": "a calculated one from the Alexandria database"}, "values": {"sites": {"Ru": {"isomer_shift_mm_per_s": -0.27, "quadrupole_coupling_mm_per_s": -0.45, "Vzz_1e21_V_per_m2": -5.83, "asymmetry": 0, "Vzz_axis": "along c (towards a neighbouring Ga)"}}}, "ground_state": {"method": "r²SCAN", "program": "dft", "energy_above_hull_meV_per_atom": 80, "magnetic_order": "none"}, "notes_on_the_results": {"notes": ["By Löwdin's projections, Ru's d orbitals hold 8.04 electrons, and dxy + dx²−y² − (dxz + dyz)/2 − dz² is +0.37, with z along the axis of Vzz. These counts move charge from anions to cations, so they compare only between sites with like neighbours, and to about 0.03 electron. A positive imbalance makes Vzz more positive, but uneven p orbitals, which aren't counted, often outweigh it."]}, "run_times": {"this_property": ["r²SCAN single point with electric field gradients, 2 runs (5 atoms): 24 s (1,458 k-points) and 52 s (3,168 k-points) on 4 vCPUs (Intel Xeon).", "r²SCAN single point (5 atoms, 686 k-points): 22 s on 4 vCPUs (Intel Xeon).", "Together these used 6.5 vCPU-minutes."]}}